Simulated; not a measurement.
{"formula": "BaMg6Al3", "space_group": "P2_1/c", "property": "orbital make-up of the electronic states", "method": {"name": "r²SCAN, with Löwdin's projections of the states", "program": "our DFT code", "known_error": "In our tests on 61 crystals, our DFT code and VASP agreed within 0.05 eV on a centre and 1 point on a share nine times in ten, but another choice of orbitals often changes a share by 10 to 60% of itself, and typically moves a centre by 0.1 eV, or by 0.3 for an early metal's d and 0.7 for a metal's p."}, "notes": ["Our DFT code projects the states on free atoms' orbitals, made orthogonal by Löwdin's method, and our own script averages over energy, so counts and shares are approximate.", "A shell's centre is the mean energy of the middle 80% of its filled states, over all its element's atoms, and its marks are the means around their 10% and 90% points. Its count includes its share of the bonds, so a formally empty shell has one too.", "Energies are from the Fermi level, and states are counted down to −17 eV. A shell may have gaps between its marks, so its centre is a mean and needn't be a level. Weight in a distant band can pull a mark far out, and the centre too.", "Densities of states are of both spins, and are converged to about 5%, except beside narrow peaks and in dips. Those at the Fermi level are averaged over about 0.1 eV, so beside a steep edge they take in its tail.", "The empty d shell of Ba is projected on for the shares, and not for the counts.", "The d shell of Ba is wide enough to take in part of the neighbours' states, so its weight at the Fermi level can be too high.", "These states are calculated without spin–orbit coupling, which would split Ba 5p."], "caution": "Some of these results are doubtful; see the notes after them.", "structure": {"cell": {"a": 7.702, "b": 7.428, "c": 10.082, "beta": 123.49}, "sites": [["Ba", "2a", 0, 0, 0], ["Mg", "4e", 0.1271, 0.0579, 0.6772], ["Mg", "4e", 0.2964, 0.1377, 0.4545], ["Mg", "4e", 0.4672, 0.7034, 0.2072], ["Al", "2b", 0.5, 0, 0], ["Al", "4e", 0.2367, 0.7294, 0.8535]], "relaxed_in": "r²SCAN", "starting_structure": "a calculated one from the Alexandria database"}, "values": {"filled_shells": {"Ba 5p": {"electrons_per_atom": 6.0, "centre_eV": -13.7, "lower_mark_eV": -13.7, "upper_mark_eV": -13.5}, "Al 3p": {"electrons_per_atom": 3.3, "centre_eV": -2.52, "lower_mark_eV": -5.5, "upper_mark_eV": -0.6}}, "states_at_the_fermi_level_per_eV_per_atom": 0.44, "mean_states_per_eV_per_atom_in_ranges_from_the_fermi_level": {"−1.5 to 0 eV": 0.41, "−0.3 to 0 eV": 0.38, "0 to 0.3 eV": 0.44, "0 to 1.5 eV": 0.45}, "shares_at_the_fermi_level_percent": {"Al 3p": 33, "Ba 5d": 18, "the rest": 48}, "states_at_the_fermi_level_per_eV_per_atom_of_its_element": {"Ba 5d": 0.8, "Al 3p": 0.49}}, "ground_state": {"method": "r²SCAN", "program": "our DFT code", "energy_above_hull_meV_per_atom": 71, "magnetic_order": "none"}, "notes_on_the_results": {"notes": ["Within 1.5 eV of the Fermi level the density of states, per eV and atom and averaged over about 0.1 eV, is highest (0.52) at the upper end of that range. Within 1.5 eV of the Fermi level it is lowest (0.34) at −0.55 eV.", "The rest of the states lies in shells that aren't named, such as most elements' outer s, or in no orbital, as between the atoms. At the Fermi level it is so large that the named shells are a poor description. Most metals' empty p shells aren't projected on, so their neighbours' counts and shares take in part of that weight."]}, "run_times": {"this_property": ["Our DFT code, r²SCAN single point with density of states, 2 runs (20 atoms, 5×5×5 k-mesh, 648-point k-mesh for the density of states): 60 to 72 s each on 16 vCPUs.", "Of these, the runs added for the analysis of the shells (methods run: r²SCAN) used 16 vCPU-minutes.", "Of these, the runs added for the analysis of the Fermi level (methods run: r²SCAN) used 19 vCPU-minutes.", "A calculation may also rest on runs that weren't added for it."]}}